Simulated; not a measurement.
{"material": "amorphous SiO₂/largely crystalline HfO₂ with an oxide layer of 50% Ba and 50% Rb", "family": "dipole layers between amorphous silica and largely crystalline hafnia", "design": {"dopant": "Ba", "codopant": "Rb", "share": 50}, "added_cations_1e14_per_cm2": {"Ba": 3.63, "Rb": 3.63}, "method": "Learned potentials made this structure. NEP89 quenched the two films, and PET-MAD relaxed them, and then, with every mass set to 25 u, melted the middle of the stack at 5000 K, held it at 3200 K for 4.5 ps, cooled it to 1400 K in 9 ps and then to 100 K, and relaxed it. r²SCAN at 500 eV (PAW, Γ point, dipole correction) then relaxed it for up to 12 steps, towards 0.12 eV/Å. Atoms tagged 0 stayed where the potentials put them, and those tagged 2 moved as one body. The undoped stacks' and crystalline oxides' values were calculated beforehand in the DFT code, with the same PAW files. A threshold shift is the vacuum step of a blank, which is the same stack with a layer of HfO₂, less this stack's.", "check_against_measurements": "This method missed its check: for six elements, differences between mean shifts were 0.32 V off, where 0.25 was allowed and predicting no change gives 0.44. That supports a large change's direction, and not its size. The other quantities are unchecked. No measured shift was compared for Ba. No measured shift was compared for Rb.", "limits": "There is no silicon channel, gate metal or fixed charge, and the layer was put at the interface by hand. The potentials have no explicit long-range electrostatics. PET-MAD's energies favour large dipoles more than r²SCAN's do, so it probably exaggerates differences between layers. The slab's free faces can set its gap. The melt's height is fixed by an assumed volume for each oxide, which the added thickness mostly repeats.", "note": "This is one small glass. Its step scatters from glass to glass by 0.6 to 1.2 V, depending on the layer, so only the mean of many is a prediction. A state's shares are as the DFT code divides it among the atoms, and another division would give other shares.", "zero_of_the_shifts": "The blank only adds HfO₂ to HfO₂, which should shift nothing, yet its vacuum step lies 0.26 ± 0.05 V from that of the stack with no layer, for an unknown cause. So the zero of these shifts is unsure by about that much, and those from the blank were mostly more negative than the measured ones.", "threshold_shift_of_all_cells_V": {"mean": -1.64, "standard_error": 0.106, "cells": 126, "mean_from_the_stack_with_no_layer": -1.378}, "r2SCAN": {"vacuum_step_hafnia_less_silica_eV": -1.313, "slab_gap_eV": 2.294, "highest_filled_state_shares": {"Si": 0.05, "O": 0.94, "Hf": 0.0, "Ba": 0.0, "Rb": 0.01}, "lowest_empty_state_shares": {"Si": 0.14, "O": 0.61, "Hf": 0.04, "Ba": 0.12, "Rb": 0.09}, "threshold_shift_V": -0.6, "largest_force_left_eV_per_angstrom": 0.073, "dopants": {"Ba": {"effective_coordination_number": 5.33, "oxygen_bond_angstrom": 2.667, "share_of_its_oxygens_on_Si": 0.37, "share_of_its_oxygens_on_Hf": 0.74}, "Rb": {"effective_coordination_number": 6.99, "oxygen_bond_angstrom": 2.868, "share_of_its_oxygens_on_Si": 0.85, "share_of_its_oxygens_on_Hf": 0.31}}, "Si_O_Si_bridges": 43, "oxygens_on_one_Si": 10, "O_O_bonds": 0}, "structure_from_the_learned_potentials": {"cell_angstrom": [10.5, 10.5, 30.0], "elements": "Si Si O O O O Si Si O Si Si Si O O Si O O O O O Si Si Si O Si Si O O Si Si O Si O O O O O Si Si O O O O O O O O O O O Si O Si O O O Si O O O Si O O O O O O O O Si Si O O O O O O O O Hf Hf O Hf Hf O O Hf O O Hf Hf O O O Hf O O O O O O O Hf O O Hf Hf Hf Hf O O Hf Hf O O O Hf Hf O O O O O O Hf O O Hf Hf O O O O Hf O O Hf O O O Hf O Hf O Ba O Ba O Rb Rb Rb O O Rb Ba O Ba O", "tags": "01010001011101111101010101100000111011110001101110110101101000011001101012222211222222211221121212121111111222211221222111212212121221111122111111111111111111", "positions_angstrom": [[0.085, 1.847, 6.516], [1.212, 8.336, 9.576], [5.733, 1.923, 9.178], [2.162, 1.156, 12.089], [9.48, 2.924, 5.885], [9.494, 8.159, 6.456], [8.336, 3.964, 6.511], [1.295, 10.303, 11.937], [6.788, 7.422, 6.226], [2.299, 2.36, 13.203], [6.454, 10.454, 13.164], [2.322, 8.616, 14.41], [6.843, 3.628, 5.937], [1.369, 4.865, 10.436], [5.16, 8.459, 12.954], [3.888, 5.572, 11.208], [6.497, 8.946, 13.891], [10.214, 0.13, 11.738], [8.656, 5.58, 6.407], [4.881, 7.597, 9.851], [0.212, 9.227, 6.807], [8.023, 4.93, 11.07], [4.4, 2.756, 8.783], [8.069, 4.48, 12.6], [8.275, 7.118, 6.888], [8.828, 7.669, 9.931], [1.794, 9.328, 10.735], [4.267, 8.167, 5.444], [3.259, 9.254, 6.195], [3.869, 7.798, 8.563], [1.657, 8.867, 6.083], [5.261, 3.991, 6.198], [7.792, 4.797, 16.035], [8.438, 6.54, 11.016], [4.5, 1.607, 16.575], [4.216, 2.88, 5.573], [3.778, 8.145, 13.735], [4.967, 2.057, 15.122], [5.251, 6.329, 10.836], [3.544, 3.283, 10.041], [1.594, 2.156, 5.967], [10.28, 0.24, 6.32], [2.362, 7.375, 8.991], [5.15, 9.967, 12.264], [1.372, 7.391, 14.894], [8.092, 7.309, 8.508], [8.812, 1.369, 9.863], [3.67, 2.059, 14.132], [6.42, 5.209, 10.536], [3.715, 9.208, 7.765], [6.38, 4.34, 16.62], [8.42, 9.202, 10.374], [5.203, 6.975, 6.124], [5.678, 7.149, 12.211], [8.313, 3.641, 8.092], [6.117, 1.095, 14.292], [8.783, 0.186, 10.957], [0.012, 2.103, 8.117], [10.445, 7.513, 10.13], [4.516, 6.73, 7.563], [3.172, 1.799, 6.244], [5.078, 5.465, 5.498], [3.427, 1.845, 7.855], [2.705, 3.732, 12.452], [9.061, 3.883, 10.279], [3.462, 0.288, 5.687], [4.916, 3.97, 7.81], [1.037, 2.488, 14.156], [7.698, 0.457, 12.246], [9.313, 2.744, 8.986], [2.756, 4.393, 10.9], [0.502, 9.185, 8.425], [3.2, 0.763, 18.788], [4.347, 4.221, 22.743], [1.871, 2.466, 24.5], [4.68, 5.971, 24.554], [9.929, 2.464, 24.555], [1.871, 5.968, 24.501], [5.789, 2.564, 20.378], [9.471, 6.354, 19.248], [3.237, 9.468, 23.028], [7.12, 9.47, 24.499], [5.825, 7.717, 24.129], [0.573, 4.213, 24.13], [4.347, 0.719, 22.744], [1.819, 7.719, 22.542], [0.572, 7.715, 24.129], [2.634, 8.203, 18.784], [8.668, 0.703, 18.905], [0.575, 0.714, 24.13], [8.488, 9.467, 23.027], [5.706, 3.499, 15.271], [3.111, 6.003, 20.661], [9.599, 0.716, 22.742], [4.204, 6.101, 18.554], [7.07, 7.714, 22.542], [10.196, 7.012, 17.391], [1.871, 9.466, 24.5], [0.655, 5.731, 20.134], [7.121, 5.97, 24.502], [9.79, 2.41, 16.8], [0.53, 9.683, 17.559], [9.301, 2.68, 18.608], [3.539, 4.049, 18.787], [6.34, 3.323, 17.908], [1.512, 7.881, 17.028], [2.088, 4.098, 20.277], [3.236, 5.97, 23.028], [5.822, 0.717, 24.13], [4.679, 9.467, 24.554], [7.117, 2.466, 24.499], [4.179, 9.606, 19.496], [9.165, 9.337, 18.161], [9.93, 5.965, 24.552], [1.82, 4.218, 22.544], [5.183, 7.92, 18.88], [8.486, 2.464, 23.028], [8.487, 5.965, 23.027], [4.677, 2.471, 24.556], [8.169, 9.465, 20.877], [2.969, 2.505, 20.943], [5.645, 9.476, 20.878], [9.597, 4.213, 22.744], [8.324, 2.448, 20.804], [3.237, 2.47, 23.027], [7.069, 0.717, 22.543], [0.617, 2.969, 19.338], [5.822, 4.219, 24.131], [4.652, 2.227, 18.724], [7.067, 4.219, 22.544], [7.959, 7.726, 18.825], [1.82, 0.72, 22.543], [9.598, 7.716, 22.74], [6.714, 7.734, 20.417], [5.769, 0.448, 18.859], [10.445, 8.227, 19.808], [7.02, 4.203, 20.405], [5.821, 5.751, 20.017], [4.348, 7.719, 22.741], [9.929, 9.465, 24.554], [7.083, 0.645, 20.428], [8.224, 6.091, 20.932], [1.692, 7.556, 20.476], [2.841, 9.33, 20.972], [8.549, 7.117, 15.304], [2.738, 6.3, 17.2], [8.839, 2.853, 14.48], [2.656, 9.328, 15.814], [5.705, 2.684, 11.668], [3.502, 5.334, 14.748], [0.329, 5.922, 12.466], [1.488, 9.49, 13.334], [8.536, 4.519, 18.951], [5.595, 9.388, 16.502], [1.68, 1.277, 16.511], [5.398, 5.592, 16.98], [0.918, 0.546, 20.307], [8.331, 9.247, 16.46]]}, "structure_after_r2SCAN": {"cell_angstrom": [10.5, 10.5, 30.0], "elements": "Si Si O O O O Si Si O Si Si Si O O Si O O O O O Si Si Si O Si Si O O Si Si O Si O O O O O Si Si O O O O O O O O O O O Si O Si O O O Si O O O Si O O O O O O O O Si Si O O O O O O O O Hf Hf O Hf Hf O O Hf O O Hf Hf O O O Hf O O O O O O O Hf O O Hf Hf Hf Hf O O Hf Hf O O O Hf Hf O O O O O O Hf O O Hf Hf O O O O Hf O O Hf O O O Hf O Hf O Ba O Ba O Rb Rb Rb O O Rb Ba O Ba O", "tags": "01010001011101111101010101100000111011110001101110110101101000011001101012222211222222211221121212121111111222211221222111212212121221111122111111111111111111", "positions_angstrom": [[0.085, 1.847, 6.516], [1.194, 8.303, 9.564], [5.733, 1.923, 9.178], [2.123, 1.186, 11.844], [9.48, 2.924, 5.885], [9.494, 8.159, 6.456], [8.336, 3.964, 6.511], [1.298, 10.306, 11.87], [6.788, 7.422, 6.226], [2.214, 2.334, 13.012], [6.422, 10.345, 12.941], [2.375, 8.468, 14.145], [6.843, 3.628, 5.937], [1.41, 4.962, 10.211], [5.192, 8.353, 12.651], [3.932, 5.478, 11.133], [6.485, 8.836, 13.636], [10.203, 0.08, 11.712], [8.656, 5.58, 6.407], [4.881, 7.57, 9.846], [0.212, 9.227, 6.807], [7.998, 4.901, 11.012], [4.4, 2.756, 8.783], [7.965, 4.473, 12.55], [8.275, 7.118, 6.888], [8.826, 7.639, 9.926], [1.787, 9.261, 10.739], [4.267, 8.167, 5.444], [3.259, 9.254, 6.195], [3.869, 7.798, 8.563], [1.657, 8.867, 6.083], [5.261, 3.991, 6.198], [7.813, 4.369, 15.867], [8.414, 6.51, 11.006], [4.364, 1.347, 16.335], [4.216, 2.88, 5.573], [3.763, 8.069, 13.334], [4.85, 1.861, 14.92], [5.282, 6.225, 10.713], [3.498, 3.219, 10.027], [1.594, 2.156, 5.967], [10.28, 0.24, 6.32], [2.362, 7.375, 8.991], [5.219, 9.839, 11.927], [1.399, 7.212, 14.441], [8.092, 7.309, 8.508], [8.823, 1.359, 9.834], [3.597, 2.011, 13.893], [6.451, 5.134, 10.356], [3.715, 9.208, 7.765], [6.366, 4.003, 16.433], [8.416, 9.17, 10.352], [5.203, 6.975, 6.124], [5.767, 6.971, 12.1], [8.313, 3.641, 8.092], [5.962, 0.898, 14.085], [8.795, 0.156, 10.894], [0.012, 2.103, 8.117], [10.434, 7.471, 10.11], [4.516, 6.73, 7.563], [3.172, 1.799, 6.244], [5.078, 5.465, 5.498], [3.427, 1.845, 7.855], [2.514, 3.768, 12.328], [9.097, 3.866, 10.286], [3.462, 0.288, 5.687], [4.916, 3.97, 7.81], [0.944, 2.341, 13.953], [7.704, 0.45, 12.158], [9.313, 2.744, 8.986], [2.72, 4.394, 10.775], [0.502, 9.185, 8.425], [3.102, 0.232, 18.423], [4.313, 3.709, 22.3], [1.836, 1.954, 24.058], [4.645, 5.459, 24.111], [9.895, 1.952, 24.112], [1.836, 5.456, 24.058], [5.756, 2.057, 20.089], [9.434, 5.846, 18.767], [3.202, 8.956, 22.584], [7.085, 8.958, 24.056], [5.79, 7.205, 23.686], [0.539, 3.701, 23.687], [4.313, 0.207, 22.301], [1.785, 7.207, 22.099], [0.538, 7.203, 23.686], [2.656, 7.562, 18.384], [8.609, 0.186, 18.492], [0.541, 0.202, 23.687], [8.453, 8.955, 22.584], [5.67, 3.238, 15.088], [3.055, 5.498, 20.3], [9.565, 0.204, 22.3], [4.099, 5.718, 18.15], [7.035, 7.202, 22.099], [10.18, 6.508, 16.927], [1.836, 8.954, 24.058], [0.628, 5.215, 19.643], [7.087, 5.458, 24.059], [9.712, 1.868, 16.445], [0.529, 9.178, 17.192], [9.279, 2.164, 18.263], [3.442, 3.652, 18.38], [6.238, 3.027, 17.76], [1.494, 7.385, 16.593], [2.031, 3.622, 19.862], [3.202, 5.458, 22.585], [5.788, 0.205, 23.687], [4.644, 8.955, 24.111], [7.083, 1.954, 24.056], [4.148, 9.105, 19.098], [9.146, 8.836, 17.746], [9.896, 5.453, 24.109], [1.785, 3.706, 22.101], [5.186, 7.479, 18.446], [8.452, 1.952, 22.586], [8.452, 5.453, 22.584], [4.642, 1.959, 24.113], [8.136, 8.953, 20.432], [3.042, 2.018, 20.425], [5.609, 8.981, 20.468], [9.563, 3.701, 22.301], [8.299, 1.952, 20.356], [3.202, 1.958, 22.584], [7.035, 0.205, 22.1], [0.615, 2.431, 18.935], [5.787, 3.707, 23.688], [4.458, 1.791, 18.551], [7.033, 3.707, 22.102], [7.932, 7.216, 18.369], [1.785, 0.208, 22.1], [9.564, 7.204, 22.297], [6.696, 7.234, 19.977], [5.665, 0.038, 18.503], [10.411, 7.707, 19.38], [6.946, 3.722, 19.914], [5.753, 5.301, 19.638], [4.314, 7.207, 22.298], [9.895, 8.953, 24.111], [7.037, 0.16, 20.004], [8.195, 5.594, 20.475], [1.637, 7.028, 20.064], [2.782, 8.807, 20.532], [8.308, 6.64, 14.886], [2.719, 5.804, 16.676], [8.821, 2.548, 14.216], [2.79, 8.918, 15.627], [5.68, 2.653, 11.617], [3.843, 5.28, 14.273], [0.283, 5.616, 12.386], [1.582, 9.633, 13.331], [8.554, 4.006, 18.541], [5.625, 9.17, 16.18], [1.618, 0.852, 16.153], [5.442, 5.313, 16.681], [0.862, -0.007, 19.876], [8.322, 8.792, 16.052]]}, "run_times": ["melt and quench of 2 cells with the learned potential PET-MAD, 64 runs (158 atoms): 2,030 to 7,822 s each on 4 vCPUs (AMD EPYC, Intel Xeon).", "r²SCAN relaxation, 126 runs (158 atoms): 132 to 1,208 s each on 16 vCPUs (AMD EPYC, Intel Xeon).", "HSE06 single point, 4 runs (158 atoms): 403 to 913 s each on 16 vCPUs (AMD EPYC, Intel Xeon)."]}